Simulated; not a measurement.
{"formula": "RhSbS", "space_group": "P2_13", "property": "surface energy and band edges", "of": {"face": "(1 0 0)", "termination": "SbS, with Rh at 0.66 Å beneath it as cut"}, "method": {"name": "r²SCAN on a slab, with HSE06 for the band edges that are marked so", "program": "our DFT code", "known_error": "In our tests on ten faces, ionisation energies were on average 0.4 eV off in HSE06 and 0.8 in r²SCAN, and up to 1.1 and 1.7 too low (MgO), and seven faces' affinities 0.3 and 0.4 eV off on average, and up to 0.9 and 1.2; the surface energy is untested."}, "notes": ["The band edges are the crystal's own, and leave out the face's states in the gap.", "The cut breaks 5.4 Rh–S (2.47 Å) and 5.4 Rh–Sb (2.59 Å) bonds per nm², for the two new faces together.", "The slab is bare and stoichiometric. A learned potential (PET-OMat) chose its cut and starting positions, from which r²SCAN relaxed it, with its middle held. A reconstruction may have been missed.", "The values leave out spin–orbit coupling."], "caution": "The crystal's structure or ground state is in some doubt; see the notes after the results.", "structure": {"cell": {"a": 6.07}, "sites": [["Rh", "4a", 0.261, 0.261, 0.261], ["Sb", "4a", 0.6296, 0.6296, 0.6296], ["S", "4a", 0.8674, 0.8674, 0.8674]], "relaxed_in": "r²SCAN", "starting_structure": "a calculated one from the Materials Project", "slab": {"atoms": 36, "thickness_A": 18.2, "surface_cell": {"a": 6.07, "b": 6.07, "gamma": 90.0}}}, "values": {"surface_energy_J_per_m2": 1.05, "ionisation_energy_eV": 5.42, "electron_affinity_eV": 4.32, "ionisation_energy_hse06_eV": 5.65, "electron_affinity_hse06_eV": 4.15, "gap_at_face_eV": 0.47, "filled_surface_states_above_valence_top_eV": 0.35, "empty_surface_states_below_conduction_bottom_eV": 0.28, "tensile_surface_stress_averaged_over_directions_N_per_m": 0.0, "outer_atoms_move_out_from_slab_middle_A": {"S": -0.13, "Sb": 0.01}}, "ground_state": {"method": "r²SCAN", "program": "our DFT code", "energy_above_hull_meV_per_atom": 0, "magnetic_order": "none"}, "notes_on_the_results": {"notes": ["The band edges in HSE06 rest on its gap for the crystal, of 1.50 eV. In our tests on eight semiconductors of Ru or Ir, HSE06's gaps were 0.3 eV wider than measured on average, and r²SCAN's were the nearer in six.", "The remaining notes are on the crystal's structure and ground state.", "Only estimates put some other structures of this formula higher, so one may still be lower. They rest partly on a stored DFT result in VASP's r²SCAN+D3, shifted by a fit to the scale of our DFT code's r²SCAN, and partly on a structure that a learned potential relaxed, and DFT didn't.", "Without spin–orbit coupling, a narrow gap in r²SCAN of a compound of Sb, Te, Hg or Tl can be too wide as well as too narrow."]}, "run_times": {"this_property": ["The learned potential PET-OMat, first guess at the structure, which DFT may not use (12 atoms): 7 s on 4 vCPUs (AMD EPYC).", "The learned potential PET-OMat, screening and relaxations of candidate slabs, 3 runs (at most 128 atoms): from 69 s (1 face) to 3.8 min (8 faces) on 16 vCPUs (AMD EPYC), summing to 6.4 min.", "Our DFT code, r²SCAN relaxation in a fixed cell, 11 runs (cell with vacuum): from 16 s (24 atoms, 9 k-points, 5 steps) to 2.2 min (72 atoms, 18 k-points, 6 steps) on 16 vCPUs (AMD EPYC), summing to 11 min.", "Our DFT code, r²SCAN single point, 12 runs (cell with vacuum): from 13 s (24 atoms, 25 k-points) to 2.2 min (72 atoms, 36 k-points) on 16 vCPUs (AMD EPYC), summing to 8.9 min.", "Our DFT code, r²SCAN single point, 7 runs: from 15 s (12 atoms, 150 k-points) to 1.8 min (12 atoms, 864 k-points) on 4 vCPUs (AMD EPYC), summing to 4.2 min.", "Our DFT code, r²SCAN single point with band energies, 5 runs (cell with vacuum): from 40 s (36 atoms, 25 k-points, bands at 16 k-points) to 3.1 min (72 atoms, 36 k-points, bands at 14 k-points) on 16 vCPUs (AMD EPYC), summing to 9.1 min.", "Our DFT code, r²SCAN single point with band energies, 2 runs (12 atoms, bands at 1 k-point): 5 s (32 k-points) and 8 s (5×5×5 k-mesh) on 4 vCPUs (AMD EPYC).", "Our DFT code, HSE06 single point with band energies, 2 runs (12 atoms, 5×5×5 k-mesh): 33 s (bands at 1 k-point) and 62 s (bands at 3 k-points) on 16 vCPUs (AMD EPYC).", "Our DFT code, HSE06 single point, 5 runs (cell with vacuum): from 50 s (24 atoms, 9 k-points) to 5.9 min (48 atoms, 8 k-points) on 16 vCPUs (AMD EPYC), summing to 14 min.", "Together these used 14 vCPU-hours.", "These runs were for 5 cuts of its faces together."]}}